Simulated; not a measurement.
{"formula": "Cs2WSCl5", "space_group": "I4mm", "property": "relaxed structure and formation energy", "method": {"name": "r²SCAN+U+rVV10 (U = 3 eV on W)", "program": "dft", "known_error": "On oxides and halides with a U in our tests, it missed measured formation enthalpies by 0.03 eV per atom and volumes by 2% on average. Its competing phases and elements may have used any of our builds. Put on one zero, their energies agreed within 0.13 meV per atom in nine of ten, but about one magnetic run in fifty ended in another state."}, "notes": ["A learned potential took the relaxation's first steps, and DFT finished it. No distortion of lower symmetry was looked for, except any that an order of spins or orbitals brings, so the crystal may be unstable against one.", "The values with spin–orbit coupling rest on a further run, with no atom moved and the spins started along c. All the others leave it out.", "The hull is built from a list of measured and predicted phases of these elements, in the same method. Most of those were relaxed by a learned potential and then loosely by DFT, which in a few left the potential's cell as it was.", "The energies of the metals with a U, and of O₂, F₂ and Cl₂, each have a shift that is fitted to measured formation enthalpies.", "A label such as Cl1 counts that element's sites, in the structure's order.", "The formation energy is relative to bcc Cs, W's fitted energy, orthorhombic S₈ and Cl₂'s fitted energy.", "Our list of phases has no other structure of this formula, so none was compared.", "Its gap is called direct or indirect in the zone of the magnetic cell, which is twice as large as the crystal's primitive cell and folds its bands.", "The formation energy isn't corrected for spin–orbit coupling.", "The magnetic orders were compared without spin–orbit coupling, which is strong on W, and can change which is lowest.", "r²SCAN+U+rVV10 can choose the wrong magnetic order, or give one to a crystal that really has none.", "A U can give moments to a compound with one d electron that really has none, as it does the metal SrVO₃, and VO₂, whose ions really pair."], "caution": "Some of these results are doubtful; see the notes after them.", "structure": {"cell": {"a": 7.298, "c": 9.919}, "sites": [["Cs", "4b", 0, 0.5, 0], ["W", "2a", 0, 0, 0.225], ["S", "2a", 0, 0, 0.0078], ["Cl", "2a", 0, 0, 0.4792], ["Cl", "8c", 0.2327, 0.2327, 0.2504]], "relaxed_in": "r²SCAN+U+rVV10 (U = 3 eV on W)", "before_relaxation": {"source": "a calculated one from the Alexandria database", "space_group": "I4mm", "cell": {"a": 7.591, "c": 10.371}, "sites": [["Cs", "4b", 0, 0.5, 0], ["W", "2a", 0, 0, 0.2249], ["S", "2a", 0, 0, 0.0162], ["Cl", "2a", 0, 0, 0.4698], ["Cl", "8c", 0.2239, 0.2239, 0.2497]]}}, "values": {"formation_energy_eV_per_atom": -1.567, "energy_above_hull_meV_per_atom": 39, "band_gap_eV": 1.98, "gap_is_direct": true, "least_direct_gap_eV": 1.98, "density_g_per_cm3": 4.14, "volume_Å3_per_atom": 29.35, "magnetic_order": "antiferromagnetic", "kind_of_order_is_decided_in_this_method": true, "net_moment_μB_per_formula_unit": 0.0, "band_gap_with_spin_orbit_eV": 1.9, "dimensions_of_bonding": 3, "is_polar": true, "nearest_neighbours_Å": {"W–S": 2.15, "W–Cl": 2.41, "Cs–Cl": 3.58}, "neighbours": {"Cs": "10 Cl (4 at 3.58, 4 at 3.59 and 2 at 3.65 Å) and 2 S at 3.65 Å [CsCl₁₀S₂ cuboctahedron]", "W": "1 S at 2.15 Å and 5 Cl (4 at 2.41 and 1 at 2.52 Å) [WSCl₅ octahedron, uneven bonds, angles 84 to 96°]", "S": "1 W at 2.15 Å and 4 Cs at 3.65 Å", "Cl1": "1 W at 2.52 Å and 4 Cs at 3.65 Å", "Cl2": "1 W at 2.41 Å and 4 Cs (2 at 3.58 and 2 at 3.59 Å)"}, "lowest_mixture_of_other_formulas": [{"formula": "Cs2WCl6", "space_group": "Fm-3m", "share_of_atoms": 0.75, "formation_energy_eV_per_atom": -1.737, "structure_is_from": "the Materials Project"}, {"formula": "CsCl", "space_group": "Pm-3m", "share_of_atoms": 0.111, "formation_energy_eV_per_atom": -2.285, "structure_is_from": "the Materials Project"}, {"formula": "WS2", "space_group": "P6_3/mmc", "share_of_atoms": 0.083, "formation_energy_eV_per_atom": -0.586, "structure_is_from": "the Materials Project"}, {"formula": "S", "share_of_atoms": 0.056}], "energy_above_that_mixture_meV_per_atom": 39}, "notes_on_the_results": {"notes": ["The spins lie 7.2 Å or more apart and hardly couple, so they would be paramagnetic at all but the lowest temperatures.", "Occupations of the d shells' natural orbitals, out of 1 for each spin, with U = 3 eV on W: W, majority 0.99, 0.49, 0.43 × 2, 0.38 and minority 0.45, 0.37, 0.29 × 2, 0.15.", "The electrons with a U may settle in several states, and this is the lowest that a search found in this cell.", "The gap in r²SCAN+U+rVV10 may be too narrow, but a U on Mo or W can also open a gap in a crystal that is really a metal."]}, "run_times": {"relaxation_and_ground_state": ["The learned potential PET-MAD, first guess at the structure, which DFT may not use (9 atoms): 12 s on 4 vCPUs (Intel Xeon).", "r²SCAN+U+rVV10 single point, 9 runs: from 7 s (9 atoms, 75 k-points, light settings) to 22 s (9 atoms, 144 k-points, spin-polarised) on 4 vCPUs (AMD EPYC), summing to 1.9 min.", "r²SCAN+U+rVV10 single point, 3 runs (18 atoms, spin-polarised): from 8 s (32 k-points, light settings) to 17 s (72 k-points) on 16 vCPUs, summing to 37 s.", "r²SCAN+U+rVV10 search for the lowest filling of the orbitals, 2 runs (spin-polarised, light settings): 18 s (18 atoms, 4 k-points) and 28 s (9 atoms, 2×2×2 k-mesh) on 4 vCPUs (AMD EPYC).", "r²SCAN+U+rVV10 relaxation (9 atoms, 45 k-points, spin-polarised, 7 steps): 16 s on 16 vCPUs (AMD EPYC).", "r²SCAN+U+rVV10 single point with band energies, 3 runs (18 atoms, spin-polarised): from 10 s (16 k-points, bands at 11 k-points) to 35 s (72 k-points, bands at 43 k-points) on 16 vCPUs (AMD EPYC), summing to 59 s.", "r²SCAN+U+rVV10+SOC single point with band energies (18 atoms, 16 k-points, bands at 11 k-points): 15 s on 16 vCPUs (AMD EPYC).", "Together these used 45 vCPU-minutes."]}}